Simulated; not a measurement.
{"material": "Fm-3m Ac(111) on P6₃/m Nb₃Se₄(10-10)", "family": "joints between two conductors", "design": {"substrate": "Nb3Se4", "film": "Ac", "fit": 1}, "method": "One abrupt interface between two stoichiometric slabs in vacuum, at 0 K, with the film strained to the substrate. Indices are on the axes of each space group's standard setting. Each crystal was relaxed beforehand in r²SCAN+rVV10 in VASP. The learned potential PET-MAD ranked its faces and endings, and with D3 chose the arrangement, and but for magnetic metals and some other magnets set the film's thinning and inner displacements and each slab's far face, which DFT holds as they are. r²SCAN+rVV10 in our DFT code (PAW, 480 eV, dipole correction) relaxed up to 6 Å on each side of the interface, and the same atoms of each slab alone, for up to three pairs of endings. The values are those of the pair with the highest work of separation less the cost of its two cuts, which is the potential's less what the bare slabs gain in DFT.", "check_against_measurements": {"summary": "The works were compared with published values for 30 pairs. The 6 pairs of solid elements, whose values rest on estimated surface energies, were 0.27 J/m² off (root mean square), but the 24 of a metal on a carbide, nitride or boride, mostly measured as liquid drops and then raised by 28% (the median by which the solid metals' calculated surface energies exceed their liquids' measured surface tensions), were 1.3 J/m² too high on average, and their differences hardly beat predicting none (1.15 against 1.26 J/m²). The work functions of 41 faces, nearly all of elements, were 0.31 eV off, and 0.11 eV too low on average. Works between other compounds, and the distance, are unchecked. About a fifth of the library was added after this comparison: most of its magnets, ordered alloys and semimetals, every crystal of over 24 atoms, and those with Pr, Nd or a noble gas.", "properties": {"work of separation": {"bar": "missed, with an error in a change of 1.18 J/m², against a bar of 0.45 and 1.44 for predicting no change", "least_change_taken_as_resolved": "1.45 J/m²"}, "contact potential": {"bar": "missed, with an error in a change of 0.41 eV, against a bar of 0.30 and 0.82 for predicting no change", "least_change_taken_as_resolved": "0.45 eV"}}}, "warnings": ["Nothing tests how far the two crystals would react in time, or whether this interface could be grown. Other faces, endings or oxygen contents can give very different values."], "caution": "Some of these results are doubtful; see the notes after them.", "substrate": {"formula": "Nb3Se4", "space_group": "P6_3/m", "lattice_lengths_A": [10.063, 10.063, 3.47], "face": "(10-10)", "cells_in_the_ending": 1, "outer_planes_before_relaxing": "Se, Se₂ at 0.5 Å, Nb at 0.9 Å, Nb₂ at 1.9 Å", "on_the_relaxed_bare_face": "each element's outermost atom lies at a depth of 0.0 Å for Se and 1.0 Å for Nb", "bare_work_function_eV": 4.99}, "film": {"formula": "Ac", "space_group": "Fm-3m", "lattice_lengths_A": [5.657, 5.657, 5.657], "face": "(111)", "cells_in_the_ending": 1, "outer_planes_before_relaxing": "Ac, Ac at 3.3 Å", "note": "The lattice lengths are the unstrained crystal's, and the bare levels the strained film's.", "bare_work_function_eV": 3.15}, "fit": "5 cells of Ac(111) on 2 of Nb₃Se₄(10-10), with [1-21] along [0001], in 69.8 Å² and 76 atoms; the film is strained by +0.6% and +0.1% in the plane and −0.1% along its normal", "values": {"work_of_separation_J_per_m2": 1.82, "shortest_distance_across_A": 2.97, "contact_potential_eV": -1.84}, "standard_errors": {"work_of_separation_J_per_m2": 0.05, "contact_potential_eV": 0.68, "shortest_distance_across_A": 0.04}, "definitions": {"work_of_separation_J_per_m2": "The energy to part the interface into two relaxed slabs, with the film still strained.", "shortest_distance_across_A": "The shortest distance between an atom of the substrate and one of the film.", "contact_potential_eV": "The film's work function less the substrate's, on the bare faces that join.", "standard_errors": "Rough allowances for tied endings, a field in a slab, charge in r²SCAN's bands or a semimetal's gap on the k-mesh. They aren't statistical, and leave out the method's own error."}, "search": ["the learned potential PET-MAD, with D3's dispersion, relaxed 32 placings of 2 pairs of endings, and has a work of separation of 1.93 J/m² for this one", "Nb₃Se₄ ends, before relaxing and in one cell of its face, in Se, Se₂ at 0.5 Å, Nb at 0.9 Å, Nb₂ at 1.9 Å"], "other_endings": ["in the same DFT with Nb₃Se₄ ending in Nb, Se at 0.4 Å, Se at 1.5 Å, Nb at 1.9 Å, which ranks 0.12 J/m² behind: contact potential −0.48 eV and work of separation 1.72 J/m², with a bare work function of 3.63 eV for Nb₃Se₄ and Ac–Se nearest across (its joined cell's furthest atom, of Ac, moved 1.51 Å; less sure, for a rearranged joined cell)", "another pair of endings ties with the first, in this ranking or in the potential's alone, so its values could have come first"], "bonding": "shortest distance across 2.97 Å (Ac–Se, the film's atom first); contacts within 1.17 times their covalent radii and 0.7 Å of both atoms' shortest: Ac–Se 14.3 per nm² at 2.97–3.49 Å, Ac–Nb 2.9 per nm² at 3.70–3.91 Å", "structure": {"cell_A": [[-6.939, 0.0, 0.0], [-3.47, -10.063, 0.0], [0.0, 0.0, 40.96]], "symbols": "Nb Se Se Nb Se Se Se Nb Nb Nb Nb Se Se Se Nb Se Se Nb Se Se Se Nb Nb Nb Nb Se Se Se Nb Se Se Nb Se Se Se Nb Nb Nb Nb Se Se Se Nb Se Se Nb Se Se Se Nb Nb Nb Nb Se Se Se Ac Ac Ac Ac Ac Ac Ac Ac Ac Ac Ac Ac Ac Ac Ac Ac Ac Ac Ac Ac", "substrate_atoms": 56, "positions_from_the_learned_potential_A": [[-4.33, -4.46, 6.71], [-4.33, -6.94, 6.86], [-6.07, -3.06, 7.99], [-6.07, -5.7, 8.39], [-6.07, -8.03, 9.91], [-4.33, -5.02, 10.39], [-4.34, -1.09, 10.45], [-6.07, -2.97, 10.81], [-4.34, -8.67, 11.72], [-6.07, -6.41, 11.94], [-4.34, -2.05, 12.87], [-6.07, -3.93, 13.23], [-6.07, -0.0, 13.28], [-4.34, -7.04, 13.75], [-4.34, -9.4, 15.26], [-4.34, -1.92, 15.67], [-6.07, -8.15, 16.71], [-6.07, -0.67, 17.12], [-6.07, -2.99, 18.73], [-4.33, -10.03, 19.09], [-4.31, -6.06, 19.09], [-6.07, -7.94, 19.42], [-4.25, -3.64, 20.48], [-6.07, -1.31, 20.67], [-4.37, -6.97, 21.49], [-6.07, -8.87, 21.81], [-6.07, -4.96, 21.97], [-4.34, -1.93, 22.46], [-7.8, -4.46, 6.71], [-7.8, -6.94, 6.86], [-2.6, -3.06, 7.99], [-2.6, -5.7, 8.39], [-9.54, -8.03, 9.91], [-7.8, -5.02, 10.39], [-0.87, -1.09, 10.45], [-2.6, -2.97, 10.81], [-7.81, -8.67, 11.72], [-2.6, -6.41, 11.94], [-0.87, -2.05, 12.87], [-2.6, -3.93, 13.23], [-2.6, -0.0, 13.28], [-7.81, -7.04, 13.75], [-7.81, -9.4, 15.26], [-0.87, -1.92, 15.67], [-9.54, -8.15, 16.71], [-2.6, -0.67, 17.12], [-2.61, -2.99, 18.63], [-7.82, -10.03, 19.09], [-7.84, -6.06, 19.09], [-9.54, -7.98, 19.5], [-7.89, -3.64, 20.48], [-2.61, -1.33, 20.62], [-7.78, -6.97, 21.49], [-9.54, -8.82, 22.07], [-2.6, -5.05, 22.24], [-0.87, -1.92, 22.46], [-7.26, -5.03, 34.25], [-8.39, -7.06, 31.17], [-2.67, -5.03, 28.06], [-6.07, -5.1, 24.88], [-3.79, -7.04, 34.25], [-4.93, -9.07, 31.17], [-6.14, -7.05, 28.08], [-2.61, -7.03, 24.73], [-7.26, -1.0, 34.25], [-1.46, -3.03, 31.17], [-2.67, -1.0, 28.02], [-6.08, -0.87, 24.77], [-7.26, -9.05, 34.25], [-4.93, -1.02, 31.17], [-9.6, -9.03, 28.03], [-6.1, -9.0, 24.74], [-3.79, -3.02, 34.25], [-4.93, -5.05, 31.17], [-6.13, -2.98, 28.02], [-2.6, -3.08, 24.75]], "relaxed_positions_A": [[-4.33, -4.46, 6.71], [-4.33, -6.94, 6.86], [-6.07, -3.06, 7.99], [-6.07, -5.7, 8.39], [-6.07, -8.03, 9.91], [-4.33, -5.02, 10.39], [-4.34, -1.09, 10.45], [-6.07, -2.97, 10.81], [-4.34, -8.67, 11.72], [-6.07, -6.41, 11.94], [-4.34, -2.05, 12.87], [-6.07, -3.93, 13.23], [-6.07, 0.0, 13.28], [-4.34, -7.04, 13.75], [-4.34, -9.4, 15.26], [-4.34, -1.92, 15.67], [-6.07, -8.15, 16.71], [-6.07, -0.67, 17.12], [-6.07, -3.01, 18.69], [-4.32, -10.04, 19.11], [-4.32, -6.07, 19.11], [-6.08, -7.94, 19.42], [-4.3, -3.65, 20.46], [-5.99, -1.34, 20.65], [-4.42, -6.97, 21.51], [-6.09, -8.91, 21.81], [-6.09, -4.96, 22.0], [-4.29, -2.03, 22.49], [-7.8, -4.46, 6.71], [-7.8, -6.94, 6.86], [-2.6, -3.06, 7.99], [-2.6, -5.7, 8.39], [-9.54, -8.03, 9.91], [-7.8, -5.02, 10.39], [-0.87, -1.09, 10.45], [-2.6, -2.97, 10.81], [-7.81, -8.67, 11.72], [-2.6, -6.41, 11.94], [-0.87, -2.05, 12.87], [-2.6, -3.93, 13.23], [-2.6, 0.0, 13.28], [-7.81, -7.04, 13.75], [-7.81, -9.4, 15.26], [-0.87, -1.92, 15.67], [-9.54, -8.15, 16.71], [-2.6, -0.67, 17.12], [-2.6, -3.0, 18.64], [-7.81, -10.02, 19.08], [-7.83, -6.06, 19.1], [-9.55, -7.96, 19.52], [-7.85, -3.62, 20.48], [-2.63, -1.35, 20.63], [-7.72, -6.96, 21.5], [-9.53, -8.77, 22.13], [-2.61, -5.08, 22.26], [-0.82, -1.87, 22.44], [-8.13, -4.96, 34.46], [-9.27, -6.99, 31.37], [-3.51, -4.99, 28.1], [-5.71, -5.12, 24.94], [-4.67, -6.97, 34.46], [-5.8, -9.0, 31.37], [-7.05, -7.01, 28.15], [-2.37, -7.02, 24.84], [-8.13, -0.93, 34.46], [-2.33, -2.96, 31.37], [-3.48, -0.95, 28.09], [-5.88, -0.91, 24.84], [-8.13, -8.98, 34.46], [-5.8, -0.95, 31.37], [-10.5, -8.98, 28.07], [-5.78, -8.97, 24.78], [-4.67, -2.94, 34.46], [-5.8, -4.97, 31.37], [-6.96, -2.98, 28.11], [-2.36, -3.06, 24.83]], "largest_force_eV_per_A": 0.054}, "notes_on_the_results": {"warnings": ["The joined cell has rearranged, moving an atom of Ac in Ac by 2.4 Å, and another search could end elsewhere."]}, "run_times": ["structure search with the learned potential PET-MAD and D3 (76 atoms): 158 s on 16 vCPUs (AMD EPYC).", "r²SCAN+rVV10 relaxation of a slab in our DFT code, 4 runs (20 to 76 atoms): 101 to 3,610 s each on 16 vCPUs (AMD EPYC, Intel Xeon).", "r²SCAN+rVV10 single point of a slab in our DFT code, 3 runs (20 to 76 atoms): 92 to 1,997 s each on 16 vCPUs (AMD EPYC).", "r²SCAN+rVV10 relaxation of a slab in our DFT code, 2 runs (56 atoms): 78 to 109 s each on 16 vCPUs (AMD EPYC).", "r²SCAN+rVV10 single point of a slab in our DFT code, 2 runs (56 atoms): 58 to 106 s each on 16 vCPUs (AMD EPYC, Intel Xeon)."]}